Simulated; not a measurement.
{"material": "amorphous SiO₂/largely crystalline HfO₂ with an oxide layer of 75% Ga and 25% La", "family": "dipole layers between amorphous silica and largely crystalline hafnia", "design": {"dopant": "Ga", "codopant": "La", "share": 25}, "added_cations_1e14_per_cm2": {"Ga": 5.44, "La": 1.81}, "method": "Learned potentials made this structure. NEP89 quenched the two films, and PET-MAD relaxed them, and then, with every mass set to 25 u, melted the middle of the stack at 5000 K, held it at 3200 K for 4.5 ps, cooled it to 1400 K in 9 ps and then to 100 K, and relaxed it. r²SCAN at 500 eV (PAW, Γ point, dipole correction) then relaxed it for up to 12 steps, towards 0.12 eV/Å. Atoms tagged 0 stayed where the potentials put them, and those tagged 2 moved as one body. The undoped stacks' and crystalline oxides' values were calculated beforehand in the DFT code, with the same PAW files. A threshold shift is the vacuum step of a blank, which is the same stack with a layer of HfO₂, less this stack's.", "check_against_measurements": "This method missed its check: for six elements, differences between mean shifts were 0.32 V off, where 0.25 was allowed and predicting no change gives 0.44. That supports a large change's direction, and not its size. The other quantities are unchecked. No measured shift was compared for Ga.", "limits": "There is no silicon channel, gate metal or fixed charge, and the layer was put at the interface by hand. The potentials have no explicit long-range electrostatics. PET-MAD's energies favour large dipoles more than r²SCAN's do, so it probably exaggerates differences between layers. The slab's free faces can set its gap. The melt's height is fixed by an assumed volume for each oxide, which the added thickness mostly repeats.", "note": "This is one small glass. Its step scatters from glass to glass by 0.6 to 1.2 V, depending on the layer, so only the mean of many is a prediction. A state's shares are as the DFT code divides it among the atoms, and another division would give other shares.", "zero_of_the_shifts": "The blank only adds HfO₂ to HfO₂, which should shift nothing, yet its vacuum step lies 0.26 ± 0.05 V from that of the stack with no layer, for an unknown cause. So the zero of these shifts is unsure by about that much, and those from the blank were mostly more negative than the measured ones. This layer's mean shift is negative from the blank and positive from the stack with no layer, so the calculation doesn't show which way it moves a threshold.", "threshold_shift_of_all_cells_V": {"mean": -0.151, "standard_error": 0.07, "cells": 128, "mean_from_the_stack_with_no_layer": 0.114}, "r2SCAN": {"vacuum_step_hafnia_less_silica_eV": -2.827, "slab_gap_eV": 3.565, "highest_filled_state_shares": {"O": 0.96, "Si": 0.02, "Hf": 0.0, "La": 0.0, "Ga": 0.02}, "lowest_empty_state_shares": {"O": 0.39, "Si": 0.0, "Hf": 0.61, "La": 0.0, "Ga": 0.0}, "threshold_shift_V": 1.399, "largest_force_left_eV_per_angstrom": 0.105, "dopants": {"Ga": {"effective_coordination_number": 3.95, "oxygen_bond_angstrom": 1.847, "share_of_its_oxygens_on_Si": 0.5, "share_of_its_oxygens_on_Hf": 0.35}, "La": {"effective_coordination_number": 4.73, "oxygen_bond_angstrom": 2.392, "share_of_its_oxygens_on_Si": 0.56, "share_of_its_oxygens_on_Hf": 0.33}}, "Si_O_Si_bridges": 39, "oxygens_on_one_Si": 18, "O_O_bonds": 0}, "structure_from_the_learned_potentials": {"cell_angstrom": [10.5, 10.5, 29.0], "elements": "O Si Si Si O O O Si O O O Si Si O Si O Si Si Si O Si O O Si O O O Si Si O O O O O Si O O Si O O Si O O O O Si O O Si O O O O Si O Si O O O Si Si O O Si O O O O O O O O O O O O O O O Hf O O O Hf O O O Hf O O Hf O Hf O O O O Hf O O O Hf O O Hf O O Hf Hf Hf O O O Hf O Hf O O O O O Hf Hf Hf Hf O O O Hf Hf O O Hf O O O Hf Hf Hf O Hf O O O O O La Ga Ga La O O Ga O O Ga O Ga O O O Ga O O", "tags": "00111100000110111001000110100110001110100111110011010100111110001101111012212111111212121221211121122221122121122121221212122111122212221121222111111111111111111111", "positions_angstrom": [[3.377, 3.662, 5.994], [4.443, 4.417, 6.978], [6.791, 6.091, 9.18], [3.109, 8.223, 16.814], [8.293, 4.12, 11.761], [0.004, 8.058, 12.548], [4.053, 10.207, 8.443], [3.452, 9.07, 7.44], [10.32, 10.194, 5.808], [0.429, 7.787, 7.091], [9.6, 4.135, 7.306], [3.632, 0.028, 12.477], [4.893, 0.442, 9.667], [0.727, 4.237, 5.35], [4.004, 5.124, 15.144], [4.963, 2.072, 9.846], [0.569, 7.092, 11.344], [1.226, 7.245, 8.439], [0.24, 4.218, 8.424], [3.787, 6.299, 13.901], [5.361, 7.169, 6.922], [0.87, 9.965, 8.262], [9.397, 2.346, 5.317], [8.397, 5.791, 11.686], [0.649, 1.052, 10.293], [4.699, 8.564, 6.536], [10.052, 3.645, 9.758], [9.644, 3.925, 5.719], [10.428, 0.563, 8.938], [1.701, 7.496, 16.638], [9.069, 10.269, 9.37], [4.219, 6.012, 6.855], [7.773, 5.666, 7.95], [6.551, 6.678, 5.93], [0.665, 1.122, 11.954], [4.091, 4.236, 11.172], [1.621, 4.235, 19.771], [0.819, 9.331, 6.762], [5.904, 7.896, 14.09], [2.749, 7.837, 8.278], [1.814, 3.294, 6.197], [7.549, 6.572, 10.526], [4.612, 0.895, 13.384], [3.737, 7.222, 17.968], [5.042, 5.808, 16.188], [4.303, 7.904, 14.008], [6.019, 4.172, 6.585], [0.948, 5.666, 8.536], [7.871, 0.212, 10.364], [6.466, 0.058, 9.571], [9.992, 1.498, 7.684], [1.973, 6.444, 11.768], [1.41, 1.772, 5.786], [4.847, 3.701, 9.884], [2.364, 9.515, 6.312], [7.235, 5.285, 6.44], [9.939, 5.943, 11.237], [2.278, 3.665, 13.269], [0.697, 7.803, 9.89], [9.276, 3.014, 11.041], [10.471, 1.539, 16.334], [4.112, 3.984, 8.503], [5.928, 7.349, 8.45], [10.37, 1.303, 6.103], [6.157, 4.67, 9.69], [10.22, 0.228, 12.87], [1.483, 3.366, 7.795], [8.038, 6.176, 13.193], [4.191, 10.347, 10.98], [8.27, 1.79, 10.694], [2.18, 0.772, 12.399], [8.346, 4.826, 5.324], [1.74, 9.396, 19.771], [3.405, 5.439, 21.866], [10.404, 0.188, 21.863], [8.769, 1.67, 19.948], [6.903, 7.966, 21.675], [5.154, 1.599, 19.944], [5.25, 4.098, 19.73], [3.423, 8.316, 19.674], [5.135, 6.822, 20.031], [1.6, 1.655, 20.038], [1.155, 0.462, 16.276], [10.404, 3.965, 23.251], [10.428, 4.678, 17.893], [8.653, 2.671, 23.623], [8.667, 4.198, 19.698], [1.654, 1.301, 22.145], [7.088, 2.125, 14.702], [5.153, 7.923, 23.631], [3.405, 3.963, 23.248], [10.189, 7.172, 18.072], [5.156, 1.3, 22.145], [0.273, 2.09, 17.885], [5.19, 1.19, 16.215], [10.448, 2.749, 15.278], [3.403, 2.712, 21.662], [7.16, 7.905, 15.6], [3.338, 1.716, 18.138], [1.658, 5.111, 23.682], [3.404, 0.185, 21.86], [8.654, 6.557, 22.162], [1.653, 2.671, 23.616], [6.963, 1.373, 18.118], [1.64, 5.716, 18.169], [8.654, 10.368, 23.679], [10.405, 5.441, 21.87], [6.815, 8.155, 19.615], [10.403, 9.22, 23.258], [1.633, 0.448, 18.325], [1.744, 6.874, 19.866], [5.154, 2.67, 23.617], [10.397, 2.716, 21.664], [8.657, 5.744, 18.197], [5.155, 5.11, 23.681], [10.302, 8.409, 19.576], [10.395, 7.968, 21.676], [8.651, 7.924, 23.637], [8.636, 8.752, 14.553], [6.903, 2.714, 21.663], [6.968, 4.411, 17.889], [8.654, 1.304, 22.148], [6.967, 3.0, 19.5], [5.156, 6.552, 22.159], [6.906, 3.963, 23.25], [8.325, 9.41, 19.554], [3.235, 9.622, 17.701], [6.837, 7.082, 17.922], [5.003, 0.565, 18.115], [3.404, 9.219, 23.254], [6.906, 5.439, 21.867], [1.655, 10.366, 23.676], [10.433, 3.169, 19.563], [5.153, 10.366, 23.677], [1.651, 7.924, 23.629], [8.656, 5.112, 23.683], [5.255, 5.577, 18.222], [3.395, 3.125, 19.594], [6.904, 9.218, 23.257], [3.406, 4.671, 18.19], [1.654, 6.554, 22.159], [6.905, 0.186, 21.863], [3.402, 7.964, 21.674], [8.555, 6.867, 20.006], [8.434, 6.294, 16.055], [7.795, 9.769, 11.669], [8.294, 4.273, 14.516], [9.104, 9.331, 12.803], [8.666, 0.442, 18.52], [0.005, 7.319, 14.929], [2.483, 4.878, 15.775], [5.194, 9.401, 19.391], [1.225, 3.978, 14.655], [3.904, 8.466, 15.488], [10.314, 10.059, 18.427], [2.844, 4.954, 12.205], [6.826, 9.592, 16.631], [7.132, 0.87, 16.055], [10.442, 2.618, 12.118], [3.572, 8.942, 13.011], [10.414, 5.215, 14.374], [5.18, 2.097, 14.562], [8.958, 0.923, 16.58], [4.774, 3.857, 14.531]]}, "structure_after_r2SCAN": {"cell_angstrom": [10.5, 10.5, 29.0], "elements": "O Si Si Si O O O Si O O O Si Si O Si O Si Si Si O Si O O Si O O O Si Si O O O O O Si O O Si O O Si O O O O Si O O Si O O O O Si O Si O O O Si Si O O Si O O O O O O O O O O O O O O O Hf O O O Hf O O O Hf O O Hf O Hf O O O O Hf O O O Hf O O Hf O O Hf Hf Hf O O O Hf O Hf O O O O O Hf Hf Hf Hf O O O Hf Hf O O Hf O O O Hf Hf Hf O Hf O O O O O La Ga Ga La O O Ga O O Ga O Ga O O O Ga O O", "tags": "00111100000110111001000110100110001110100111110011010100111110001101111012212111111212121221211121122221122121122121221212122111122212221121222111111111111111111111", "positions_angstrom": [[3.377, 3.662, 5.994], [4.443, 4.417, 6.978], [6.808, 6.129, 9.166], [3.361, 8.801, 16.758], [8.287, 4.221, 11.729], [0.087, 8.17, 12.509], [4.053, 10.207, 8.443], [3.452, 9.07, 7.44], [10.32, 10.194, 5.808], [0.429, 7.787, 7.091], [9.6, 4.135, 7.306], [3.71, 0.396, 12.454], [4.946, 0.471, 9.606], [0.727, 4.237, 5.35], [4.148, 5.621, 15.126], [5.135, 2.094, 9.704], [0.618, 7.149, 11.339], [1.226, 7.245, 8.439], [0.24, 4.218, 8.424], [3.884, 6.823, 13.996], [5.361, 7.169, 6.922], [0.87, 9.965, 8.262], [9.397, 2.346, 5.317], [8.429, 5.88, 11.631], [0.656, 1.11, 10.27], [4.699, 8.564, 6.536], [10.034, 3.69, 9.755], [9.644, 3.925, 5.719], [10.428, 0.563, 8.938], [1.96, 8.075, 16.555], [9.087, 10.279, 9.403], [4.219, 6.012, 6.855], [7.773, 5.666, 7.95], [6.551, 6.678, 5.93], [0.714, 1.275, 11.916], [4.073, 4.062, 11.153], [1.825, 4.859, 19.694], [0.819, 9.331, 6.762], [6.086, 8.315, 13.965], [2.749, 7.837, 8.278], [1.814, 3.294, 6.197], [7.619, 6.653, 10.457], [4.693, 1.329, 13.3], [3.959, 7.798, 17.924], [5.24, 6.287, 16.152], [4.485, 8.357, 14.008], [6.019, 4.172, 6.585], [0.948, 5.666, 8.536], [7.875, 0.262, 10.352], [6.498, 0.014, 9.542], [9.992, 1.498, 7.684], [2.051, 6.484, 11.677], [1.41, 1.772, 5.786], [4.903, 3.691, 9.84], [2.364, 9.515, 6.312], [7.235, 5.285, 6.44], [9.996, 5.992, 11.281], [2.34, 3.877, 13.353], [0.692, 7.833, 9.873], [9.24, 3.083, 11.029], [10.608, 2.06, 16.284], [4.112, 3.984, 8.503], [5.928, 7.349, 8.45], [10.37, 1.303, 6.103], [6.142, 4.75, 9.739], [10.377, 0.315, 12.87], [1.483, 3.366, 7.795], [8.023, 6.335, 13.108], [4.243, 10.545, 10.982], [8.247, 1.849, 10.678], [2.259, 1.112, 12.34], [8.346, 4.826, 5.324], [1.946, 10.032, 19.711], [3.601, 6.107, 21.793], [10.6, 0.856, 21.79], [8.965, 2.289, 19.878], [7.099, 8.634, 21.602], [5.326, 2.23, 19.89], [5.458, 4.714, 19.693], [3.611, 8.931, 19.596], [5.338, 7.452, 19.982], [1.796, 2.298, 19.963], [1.337, 1.035, 16.231], [10.601, 4.633, 23.178], [10.644, 5.297, 17.826], [8.849, 3.339, 23.55], [8.87, 4.814, 19.631], [1.85, 1.969, 22.072], [7.195, 2.541, 14.57], [5.349, 8.591, 23.558], [3.601, 4.631, 23.175], [10.326, 7.824, 17.911], [5.352, 1.968, 22.072], [0.42, 2.674, 17.813], [5.345, 1.672, 16.13], [10.533, 3.257, 15.234], [3.599, 3.38, 21.589], [7.233, 8.334, 15.57], [3.534, 2.317, 18.064], [1.854, 5.779, 23.609], [3.6, 0.853, 21.786], [8.85, 7.225, 22.089], [1.849, 3.339, 23.543], [7.131, 1.962, 18.072], [1.885, 6.279, 18.078], [8.85, 11.036, 23.606], [10.601, 6.109, 21.797], [7.004, 8.775, 19.535], [10.599, 9.888, 23.185], [1.827, 1.054, 18.26], [1.911, 7.512, 19.758], [5.35, 3.338, 23.544], [10.593, 3.384, 21.591], [8.856, 6.34, 18.121], [5.351, 5.778, 23.608], [10.493, 8.999, 19.47], [10.591, 8.635, 21.603], [8.848, 8.592, 23.564], [8.734, 9.072, 14.515], [7.099, 3.382, 21.59], [7.167, 4.976, 17.835], [8.85, 1.972, 22.075], [7.164, 3.604, 19.424], [5.352, 7.22, 22.086], [7.102, 4.631, 23.177], [8.508, 10.026, 19.488], [3.426, 10.203, 17.639], [7.014, 7.651, 17.871], [5.191, 1.163, 18.045], [3.6, 9.887, 23.181], [7.102, 6.107, 21.794], [1.851, 11.034, 23.603], [10.633, 3.791, 19.478], [5.349, 11.034, 23.604], [1.848, 8.592, 23.556], [8.852, 5.78, 23.61], [5.469, 6.154, 18.176], [3.602, 3.721, 19.526], [7.1, 9.886, 23.184], [3.63, 5.245, 18.139], [1.85, 7.221, 22.086], [7.101, 0.854, 21.79], [3.598, 8.632, 21.601], [8.775, 7.503, 19.931], [8.548, 6.75, 16.032], [7.819, 9.874, 11.693], [8.416, 4.664, 14.535], [9.206, 9.467, 12.722], [8.836, 1.046, 18.452], [0.148, 7.787, 14.993], [2.629, 5.371, 15.798], [5.389, 10.015, 19.327], [1.351, 4.48, 14.68], [4.305, 8.993, 15.524], [10.504, 10.675, 18.394], [2.79, 4.906, 12.004], [7.008, 10.079, 16.565], [7.282, 1.302, 15.916], [10.431, 2.723, 12.089], [3.624, 9.368, 13.105], [10.559, 5.707, 14.372], [5.275, 2.555, 14.455], [9.1, 1.436, 16.524], [4.871, 4.324, 14.509]]}, "run_times": ["melt and quench of 2 cells with the learned potential PET-MAD, 64 runs (164 atoms): 2,254 to 5,695 s each on 4 vCPUs (AMD EPYC, Intel Xeon).", "r²SCAN relaxation, 128 runs (164 atoms): 129 to 1,368 s each on 16 vCPUs (AMD EPYC, Intel Xeon).", "HSE06 single point, 4 runs (164 atoms): 398 to 776 s each on 16 vCPUs (AMD EPYC)."]}